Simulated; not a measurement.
{"formula": "LaMgInSe3", "space_group": "Cmcm", "property": "phonon spectrum", "method": {"name": "harmonic phonons by finite displacements in r²SCAN+rVV10", "program": "Our DFT code for the forces and phonopy 4.13 for the interpolation, with our own scripts for the force constants and sums", "known_error": "In our tests of r²SCAN, 11 of 136 crystals with a measured structure had an imaginary mode, and in 7 crystals whose lowest mode was at 20i to 73i cm⁻¹, VASP's lay within 9 cm⁻¹ of it."}, "notes": ["The force constants are from frozen waves at 6 distinct wavevectors, on a superlattice that is at least 8 Å across.", "The LO–TO splitting is from Born charges and ε∞ found by perturbation theory in our DFT code with r²SCAN.", "The optical frequencies at Γ are without the shift of the longitudinal modes.", "The zone's boundary is listed only where a wave doubles the cell.", "The dispersion's lines are in the reciprocal axes of the conventional cell, and run from Γ up to the wave that doubles the primitive cell. A point with * is interpolated, which is least sure for the lowest branches, and can make a real mode imaginary. At ζ = 0 the longitudinal modes have their shift for that direction. On a superlattice under 10 Å across, a low mode with * can be off by half or more, as one was in our test of HfVGe.", "A negative frequency is an imaginary one.", "Wavevectors q are in the reciprocal axes of the conventional cell. After ≡ comes the shortest equivalent one.", "The remaining notes are on the crystal's structure and ground state.", "The gap in r²SCAN+rVV10 is typically 20 to 30% too narrow, by our tests."], "caution": "Some of these results are doubtful; see the notes after them.", "structure": {"cell": {"a": 4.379, "b": 13.815, "c": 11.713}, "sites": [["La", "4a", 0, 0, 0], ["Mg", "4c", 0, 0.4617, 0.25], ["In", "4c", 0, 0.751, 0.25], ["Se", "4c", 0, 0.0669, 0.25], ["Se", "8f", 0, 0.3632, 0.068]], "relaxed_in": "r²SCAN+rVV10", "starting_structure": "a calculated one from the Open Quantum Materials Database"}, "values": {"has_imaginary_modes": true, "most_imaginary_frequency_cm-1": -23, "most_imaginary_at": "q = (1, 0, 0) ≡ (0, 1, 0)", "highest_frequency_cm-1": 337, "optical_frequencies_at_gamma_cm-1": [9, 10, 10, 26, 34, 43, 56, 63, 77, 80, 86, 87, 102, 110, 112, 120, 122, 125, 128, 130, 133, 137, 139, 142, 148, 164, 170, 248, 248, 266, 277, 325, 335], "highest_longitudinal_frequency_at_gamma_cm-1": 337, "frequencies_at_zone_boundary_cm-1": {"q = (1, 0, 0) ≡ (0, 1, 0)": [-23, 11, 13, 20, 22, 32, 42, 44, 52, 56, 57, 60, 78, 79, 88, 99, 112, 119, 119, 119, 124, 129, 131, 142, 144, 145, 145, 148, 163, 167, 248, 249, 271, 291, 329, 330], "q = (1/2, 1/2, 0)": [-21, -13, 28, 38, 40, 47, 54, 54, 69, 73, 74, 78, 91, 96, 97, 101, 110, 110, 113, 118, 124, 128, 134, 142, 149, 149, 154, 159, 160, 161, 255, 256, 266, 273, 324, 335], "q = (1/2, 1/2, 1/2)": [-17, -17, 33, 33, 47, 47, 53, 53, 72, 72, 81, 81, 87, 87, 100, 100, 107, 107, 117, 117, 127, 127, 136, 136, 154, 154, 156, 156, 159, 159, 255, 255, 270, 270, 330, 330], "q = (1, 0, 1/2) ≡ (0, 1, 1/2)": [5, 5, 12, 12, 40, 40, 45, 45, 52, 52, 62, 62, 66, 66, 94, 94, 115, 115, 119, 119, 129, 129, 130, 130, 144, 144, 156, 156, 164, 164, 248, 248, 280, 280, 330, 330], "q = (0, 0, 1/2)": [8, 8, 9, 9, 35, 35, 36, 36, 56, 56, 62, 62, 80, 80, 95, 95, 111, 111, 121, 121, 128, 128, 129, 129, 140, 140, 154, 154, 181, 181, 248, 248, 272, 272, 336, 336]}, "dispersion_cm-1": {"(ζ, 0, 0)": {"ζ = 0": [0, 0, 0, 9, 10, 26, 34, 42, 43, 56, 63, 77, 80, 86, 87, 103, 110, 112, 120, 122, 125, 130, 133, 137, 139, 142, 148, 164, 170, 174, 248, 266, 272, 277, 325, 335], "ζ = 1/2*": [-22, -10, 33, 38, 39, 43, 54, 56, 69, 73, 73, 78, 91, 95, 98, 102, 107, 113, 113, 118, 124, 128, 134, 142, 148, 149, 154, 158, 161, 161, 255, 256, 266, 273, 324, 335], "ζ = 1": [-23, 11, 13, 20, 22, 32, 42, 44, 52, 56, 57, 60, 78, 79, 88, 99, 112, 119, 119, 119, 124, 129, 131, 142, 144, 145, 145, 148, 163, 167, 248, 249, 271, 291, 329, 330]}, "(0, ζ, 0)": {"ζ = 0": [0, 0, 0, 9, 10, 10, 26, 34, 43, 56, 69, 80, 86, 87, 89, 102, 110, 118, 120, 122, 125, 128, 130, 133, 139, 139, 142, 148, 164, 181, 248, 248, 266, 291, 325, 335], "ζ = 1/2*": [-12, 4, 14, 16, 18, 23, 27, 40, 47, 57, 64, 70, 82, 85, 87, 100, 111, 118, 120, 121, 124, 129, 130, 136, 141, 143, 144, 148, 163, 175, 248, 249, 268, 291, 326, 333], "ζ = 1": [-23, 11, 13, 20, 22, 32, 42, 44, 52, 56, 57, 60, 78, 79, 88, 99, 112, 119, 119, 119, 124, 129, 131, 142, 144, 145, 145, 148, 163, 167, 248, 249, 271, 291, 329, 330]}, "(0, 0, ζ)": {"ζ = 0": [0, 0, 0, 9, 10, 22, 34, 43, 45, 56, 63, 77, 80, 86, 87, 102, 112, 114, 120, 122, 125, 128, 130, 133, 137, 140, 148, 164, 170, 187, 248, 248, 266, 277, 335, 337], "ζ = 1/4*": [-3, 9, 9, 15, 20, 29, 35, 44, 50, 51, 61, 75, 80, 83, 89, 100, 110, 113, 121, 122, 127, 129, 130, 131, 138, 141, 150, 160, 175, 186, 248, 248, 267, 276, 336, 337], "ζ = 1/2": [8, 8, 9, 9, 35, 35, 36, 36, 56, 56, 62, 62, 80, 80, 95, 95, 111, 111, 121, 121, 128, 128, 129, 129, 140, 140, 154, 154, 181, 181, 248, 248, 272, 272, 336, 336]}}, "density_of_states": {"bin_width_cm-1": 20, "percent_of_modes": [4, 7, 11, 10, 7, 12, 13, 12, 5, 0, 0, 0, 4, 6, 1, 0, 6], "percent_imaginary": 3.6}, "mean_frequency_cm-1": null, "zero_point_energy_meV_per_atom": null, "vibrational_entropy_J_per_K_mol_atoms": null, "isochoric_heat_capacity_J_per_K_mol_atoms": null}, "ground_state": {"method": "r²SCAN+rVV10", "program": "our DFT code", "energy_above_hull_meV_per_atom": 161, "magnetic_order": "none"}, "notes_on_the_results": {"notes": ["There are imaginary modes at 3 of the 6 wavevectors that were calculated. The lowest calculated mode is 23i cm⁻¹ at the zone-boundary point q = (1, 0, 0) ≡ (0, 1, 0). It has 51% of its kinetic energy on In, 27% on Se and 21% on La. In moves furthest. So the crystal would probably distort at 0 K, unless zero-point motion prevents it. Heat can make such a structure stable, which harmonic phonons can't show.", "The sums over the modes don't count as values, since they need every mode to be real. With every imaginary mode, which is 3.6% of all, taken as a real one of the same size, the sums over the zone give a mean frequency of 125 cm⁻¹, a zero-point energy of 23.3 meV per atom, and at 298 K an entropy of 45.1 and a heat capacity of 23.9 J/(K·mol of atoms). The lowest gap in the spectrum runs from 187 to 248 cm⁻¹."]}, "run_times": {"this_property": ["Our DFT code, r²SCAN+rVV10 single point (12 atoms, 96 k-points): 42 s on 4 vCPUs (Intel Xeon).", "Our DFT code, r²SCAN+rVV10 single point, 54 runs: from 10 s (12 atoms, 96 k-points) to 2.0 min (24 atoms, 48 k-points) on 16 vCPUs, summing to 42 min.", "Our DFT code, r²SCAN DFPT permittivity and Born charges with their ground state (12 atoms, 48 k-points, further k-points of its own for the field's response): 43 s on 16 vCPUs (Intel Xeon).", "phonopy, phonon spectrum and thermal properties from given force constants (12 atoms): 3 s on 4 vCPUs (AMD EPYC).", "phonopy, phonon density of states from given force constants (12 atoms): 2 s on 4 vCPUs (AMD EPYC).", "phonopy, phonon dispersion from given force constants (12 atoms): 1 s on 4 vCPUs (AMD EPYC).", "Together these used 11 vCPU-hours."]}}